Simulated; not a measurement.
{"defect": "O in place of N", "place": "4.2 Å inside the electrode from interface 2", "stack": "monoclinic HfO₂(010) between TiN(001) electrodes", "series": ["O in place of N, in a stack of monoclinic HfO₂(010) between TiN(001) electrodes, by its depth"], "model": "The clean cell has 288 atoms and an area of 107 Å², with sides of 10.6 and 10.7 Å. It repeats the electrode and the oxide with no vacuum, so it's a shorted capacitor with two interfaces, whose outer planes of metal are 21.5 Å apart. The electrode is 5 atomic planes of rock-salt TiN(001). It's strained by +2.5% and −3.0% in the plane, to fit the oxide, which has r²SCAN's lattice. The oxide has its exact formula, with no further oxygen for the electrode. From interface 1 to 2, its planes of 8 cations have 12, 12, 16, 16, 16, 16, 13 and 11 O atoms before, between and after them. The electrode has drawn O outwards, so that the oxide's outer layers are rebuilt and have O vacancies of their own. The learned potential PET-MAD annealed its faces from 2200 K, with springs that kept the electrode whole and the layers from mixing. r²SCAN took the lowest of 3 such stacks, tried 14 local disturbances on it (none of the last round lowered it by over 0.06 eV), and relaxed its atoms and period. It is one model, and a real interface has many structures. ", "method": "Plane-wave PAW DFT, with waves that fade out about a cutoff of 510 eV and end at 561, a shifted 2×2×1 k-mesh and 0.2 eV of Gaussian smearing, extrapolated to none. The meta-GGA r²SCAN relaxed all the atoms. The screened hybrid HSE06, the meta-GGA LAK and the GGA PBEsol are single points on its structures. Each functional's last run had a search for lower electronic states, and a free spin unless a note says otherwise. A hybrid gives the oxide the widest gap of these, and is the least suited to the metal. The learned potential PET-MAD relaxed 11 starts at this site. r²SCAN relaxed 1 of the resulting forms. Before r²SCAN's lowest form was chosen, another learned potential relaxed 64 distortions of the best so far, which gave no new form to try. The lattice is the clean stack's. Every formation energy includes r²SCAN's step to a 4×4×1 mesh, which is +0.02 eV. The oxide's band edges are its bulk's in the same functional, lined up by the potential at its inner atoms. The cell is neutral, so any charge on the defect comes from the electrodes, whose Fermi level sets it. Every value is for this cell's 9.4 × 10¹³ defects per cm², with no correction to a lone defect. Inside the oxide that density favours smaller charges, lowers a positive defect's levels and raises a negative one's. No value has vibrations or temperature.", "known_errors": "Against 10 measured barriers for electrons, in stacks with stoichiometric interfaces, HSE06 was 1.34 eV off on average (42% of their size), mostly too low. That failed our check, as it did no better between like cases than predicting no change. Against 8 measured barriers for electrons, in stacks with oxidised interfaces, HSE06 was 0.80 eV off on average (25% of their size), mostly too low. That failed our check, as it did no better between like cases than predicting no change. A defect's shift of the barrier had the measured sign in 9 of 9 cases in HSE06, as a median over sites, though 7 of those medians were under 0.1 eV. No formation energy or size of a shift was checked. Where this model's barriers differ from a real gate's, a defect inside the oxide can take another charge there, and its energy differs by about its charge times that. In r²SCAN, doubling the cell's area (at one k-point) lowered the formation energies of charged defects inside the oxide by 0.07 to 0.21 eV in HfO₂ (four cases, averaging 3.5% of their mean size) and by 0.4 to 0.5 eV in SiO₂ (three, 23%). It moved two in amorphous Al₂O₃ by −0.1 and +0.7 eV, the second of which had rebuilt the small cell's glass, and two at an interface by up to 0.06 eV. A harder search, from other random starts, agreed within 0.02 eV in 22 of 23 sampled cases, and lowered one O vacancy in a glass by 1.4 eV (23%). Both used only PET-MAD. Further starts from another learned potential lowered 5 of 50 cases by over 0.1 eV, by a median of 0.4 eV (19%) and up to 4.8, and the method says whether this case had those. No search annealed, so a lower form can still be missed, above all in a glass.", "notes": ["The clean oxide has filled states of its own in its gap, 0.6 eV under the Fermi level in r²SCAN."], "conventions": "A formation energy exchanges atoms with O₂ molecules and N₂ molecules. Edges and peaks count from the Fermi level, and the near atoms' places from the defect, with z rising through the oxide from interface 1 to 2. The barrier runs from the Fermi level to the oxide's conduction edge. The bands' shift fades towards a far electrode because the two are shorted. The barrier's shift follows that of the bands back to the nearer interface, and a positive one raises the electrode's effective work function.", "the_site_in_the_clean_stack_in_r²SCAN": [{"atom": "N60", "bonds_angstrom": ["Ti 2.10", "Ti 2.10", "Ti 2.11", "Ti 2.11", "Ti 2.12", "Ti 2.12"], "bader_charge": -1.83}], "formation_energy_eV": {"HSE06": -1.59, "LAK": -1.77, "r²SCAN": -1.75, "PBEsol": -1.66}, "shift_of_that_barrier_eV": {"HSE06": 0.01, "LAK": 0.01, "r²SCAN": 0.01, "PBEsol": 0.0}, "agreement_of_the_functionals": {"formation_energy": "the same sign in all, with a spread of 0.18 eV, or 11% of its mean size", "shift_of_the_barrier": "within 0.02 eV of zero in all, with a spread of 0.01 eV"}, "relaxed_structure": {"r²SCAN": {"bonds_angstrom": {"O289": {"Ti93": 2.18, "Ti65": 2.18, "Ti71": 2.18, "Ti45": 2.18, "Ti64": 2.21, "Ti72": 2.21}}, "largest_move_of_a_host_atom_angstrom": {"within 5 Å": 0.09, "beyond": 0.01}, "near_atoms_angstrom": {"O289": [0.0, 0.0, 0.0], "Ti93": [-0.01, 0.01, 2.18], "Ti65": [-2.13, 0.45, -0.03], "Ti71": [2.14, -0.44, -0.01], "Ti45": [0.01, 0.02, -2.18], "Ti64": [0.32, 2.19, 0.01], "Ti72": [-0.31, -2.19, 0.03], "N61": [-2.36, -1.68, 0.01], "N59": [2.36, 1.68, 0.01], "N89": [2.05, -0.42, 2.09], "N41": [2.05, -0.41, -2.11], "N33": [-2.05, 0.42, -2.12], "N42": [-0.31, -2.1, -2.09], "N80": [0.31, 2.09, 2.12], "N90": [-0.3, -2.09, 2.13], "N81": [-2.06, 0.42, 2.14], "N32": [0.31, 2.1, -2.12]}}}, "electrons": {"HSE06": {"oxide_edges_nearest_the_defect_in_the_clean_stack_eV": {"valence": -4.63}, "bader_charges": {"O289": -1.49, "Ti93": 1.84, "Ti65": 1.85, "Ti71": 1.87, "Ti45": 1.81, "Ti64": 1.86, "Ti72": 1.86}, "their_changes_from_the_clean_stack": {"Ti93": -0.02, "Ti65": -0.01, "Ti71": -0.01, "Ti45": -0.02, "Ti64": -0.01, "Ti72": -0.01}, "spin_on_the_near_atoms_muB": 0.0, "shift_of_the_oxide's_bands_eV_by_distance_from_that_interface": {"4 Å": 0.01, "8 Å": 0.01, "11 Å": 0.0, "14 Å": 0.0, "17 Å": 0.0}}, "LAK": {"oxide_edges_nearest_the_defect_in_the_clean_stack_eV": {"valence": -3.91}, "bader_charges": {"O289": -1.48, "Ti93": 1.87, "Ti65": 1.87, "Ti71": 1.89, "Ti45": 1.83, "Ti64": 1.88, "Ti72": 1.88}, "their_changes_from_the_clean_stack": {"Ti93": -0.02, "Ti65": -0.01, "Ti71": -0.01, "Ti45": -0.02, "Ti64": -0.01, "Ti72": -0.01}, "spin_on_the_near_atoms_muB": 0.0, "shift_of_the_oxide's_bands_eV_by_distance_from_that_interface": {"4 Å": 0.01, "8 Å": 0.0, "11 Å": 0.0, "14 Å": -0.01, "17 Å": 0.0}}, "r²SCAN": {"oxide_edges_nearest_the_defect_in_the_clean_stack_eV": {"valence": -3.79}, "bader_charges": {"O289": -1.46, "Ti93": 1.8, "Ti65": 1.81, "Ti71": 1.82, "Ti45": 1.77, "Ti64": 1.82, "Ti72": 1.82}, "their_changes_from_the_clean_stack": {"Ti93": -0.01, "Ti65": -0.01, "Ti71": -0.01, "Ti45": -0.02, "Ti64": -0.01, "Ti72": -0.01}, "spin_on_the_near_atoms_muB": 0.0, "shift_of_the_oxide's_bands_eV_by_distance_from_that_interface": {"4 Å": 0.01, "8 Å": 0.0, "11 Å": 0.0, "14 Å": -0.01, "17 Å": 0.0}}, "PBEsol": {"oxide_edges_nearest_the_defect_in_the_clean_stack_eV": {"valence": -3.37}, "bader_charges": {"O289": -1.4, "Ti93": 1.71, "Ti65": 1.72, "Ti71": 1.73, "Ti45": 1.68, "Ti64": 1.72, "Ti72": 1.72}, "their_changes_from_the_clean_stack": {"Ti93": -0.01, "Ti65": 0.0, "Ti71": 0.0, "Ti45": -0.01, "Ti64": -0.01, "Ti72": -0.01}, "spin_on_the_near_atoms_muB": 0.0, "shift_of_the_oxide's_bands_eV_by_distance_from_that_interface": {"4 Å": 0.01, "8 Å": 0.0, "11 Å": 0.0, "14 Å": -0.01, "17 Å": 0.0}}}, "run_times": ["search of the defect's forms with the learned potential PET-MAD (288 atoms): 107 s on 16 vCPUs (AMD EPYC).", "relaxation with r²SCAN, 2 runs (288 atoms): 193 to 248 s each on 16 vCPUs (AMD EPYC).", "single point with r²SCAN, 4 runs (288 atoms): 300 to 1,048 s each on 32 vCPUs (AMD EPYC).", "relaxations with a learned potential, and not DFT (288 atoms): 9 s on one shared H100.", "single point with HSE06, 2 runs (288 atoms): 215 to 287 s each on one H200.", "single point with LAK, 2 runs (288 atoms): 1,003 to 1,015 s each on 32 vCPUs (AMD EPYC, Intel Xeon).", "single point with PBEsol, 2 runs (288 atoms): 452 to 688 s each on 32 vCPUs (AMD EPYC)."]}